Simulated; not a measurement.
{"formula": "MoIr", "space_group": "Pmma", "property": "plasma frequency and Fermi velocity", "method": {"name": "r²SCAN", "program": "The DFT code and BoltzTraP2 26.3.1", "known_error": "In our tests on 28 metals, its plasma frequencies missed the measured ones by 13% in the median and were mostly too high, most of all in the magnets Fe and FeSn, at 1.7 and 2.6 times the measured."}, "notes": ["BoltzTraP2 interpolated the bands from 546 irreducible k-points. The sums over the Fermi surface are at 300 K, without spin–orbit coupling. The plasma frequency is Drude's, unscreened. All electrons are taken to have one mean free path λ, which isn't calculated. Correlations that make electrons heavier are left out."], "values": {"plasma_frequency_eV": 6.85, "rms_fermi_velocity_1e5_m_per_s": 6.38, "resistivity_times_mean_free_path_1e-16_ohm_m2": 7.03, "lowest_plasma_frequency_eV": 6.56, "highest_plasma_frequency_eV": 7.34, "resistivity_times_mean_free_path_along_best_axis_1e-16_ohm_m2": 5.94, "resistivity_times_mean_free_path_along_worst_axis_1e-16_ohm_m2": 8.2}, "structure": {"cell": {"a": 4.43, "b": 2.76, "c": 4.819}, "sites": [["Mo", "2e", 0.25, 0, 0.1707], ["Ir", "2f", 0.25, 0.5, 0.6756]], "relaxed_in": "r²SCAN", "starting_structure": "a measured one from the Crystallography Open Database"}, "ground_state": {"method": "r²SCAN", "program": "dft", "energy_above_hull_meV_per_atom": 0, "magnetic_order": "none"}, "notes_on_the_results": {"notes": ["The plasma frequency is 7.34 eV along b, 6.63 along a and 6.56 along c, with a root mean square of 6.85.", "The resistivity times λ is 5.94 × 10⁻¹⁶ Ω m² along b, 7.34 along a and 8.20 along c, with a harmonic mean of 7.03."]}, "run_times": {"this_property": ["r²SCAN single point with band energies, 3 runs (4 atoms, 672 k-points): from 17 s (bands at 208 k-points) to 32 s (bands at 546 k-points) on 4 vCPUs (Intel Xeon), summing to 67 s.", "BoltzTraP2, band interpolation and Boltzmann transport, 2 runs (4 atoms, 7 bands): 18 s (546 irreducible k-points) and 22 s (208 irreducible k-points) on 4 vCPUs (AMD EPYC).", "Together these used 7.1 vCPU-minutes."]}}